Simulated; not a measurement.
{"material": "amorphous Hf₅₈La₃₄Sr₈ oxide", "nominal_atomic_percent": {"Hf": 21.09, "La": 12.36, "O": 63.64, "Sr": 2.91}, "how_its_cells_were_made": "The learned potential PET-MAD-S 1.6 cooled 6 melts of about 99 atoms (starting temperature 4500 K) at 98 to 99 K/ps, with its pressure corrected to DFT's, to 45% of their starting temperature, and then to 300 K in a few ps. VASP, in r²SCAN+rVV10 without spin, then relaxed each glass's atoms and volume at 0 K. Springs kept the hot anions from pairing. So fast a quench leaves more disorder than a real glass has, and the composition may really crystallise or unmix.", "cell": "Number 3 of 6. One cell's values scatter about the glass's.", "atoms_in_the_cell": {"Hf": 21, "La": 12, "O": 63, "Sr": 3}, "structure": {"method": "A learned potential's quench, last relaxed in r²SCAN+rVV10 by our DFT code.", "cubic_cell_side_angstrom": 11.175, "positions_angstrom": {"Hf": [[7.71, 6.18, 3.2], [2.35, 1.35, 4.09], [2.32, 2.54, 9.25], [10.48, 0.31, 3.89], [5.55, 0.19, 2.37], [4.14, 7.61, 7.47], [1.82, 9.09, 5.15], [0.6, 5.28, 8.85], [0.14, 2.56, 6.86], [4.2, 5.16, 9.41], [10.84, 3.83, 3.25], [8.05, 0.58, 7.18], [0.19, 7.81, 3.03], [6.19, 5.51, 0.4], [7.63, 8.77, 8.32], [5.08, 10.84, 6.03], [5.53, 1.64, 10.1], [5.93, 8.77, 0.57], [2.74, 10.8, 8.26], [6.37, 5.85, 6.08], [10.86, 2.03, 10.88]], "La": [[8.02, 2.89, 1.47], [1.94, 4.55, 1.11], [9.66, 6.7, 0.38], [10.13, 6.38, 6.18], [4.86, 3.0, 6.7], [8.75, 10.6, 0.15], [2.35, 5.2, 5.02], [7.91, 3.04, 4.95], [2.38, 7.91, 0.08], [7.94, 9.46, 4.2], [8.13, 3.78, 9.07], [10.95, 9.11, 8.64]], "O": [[6.55, 1.82, 3.05], [7.26, 7.15, 1.26], [0.2, 8.32, 1.08], [0.65, 1.34, 5.37], [0.98, 0.57, 2.83], [4.74, 7.2, 0.68], [6.27, 3.25, 10.96], [11.01, 4.08, 5.36], [2.28, 4.52, 9.81], [1.76, 2.28, 11.16], [1.63, 3.86, 7.43], [2.02, 9.62, 9.81], [4.34, 9.81, 1.26], [11.17, 3.07, 9.2], [11.08, 9.51, 4.4], [1.61, 3.27, 3.13], [6.99, 4.22, 7.1], [1.33, 1.16, 8.11], [6.5, 4.8, 2.27], [9.08, 8.3, 9.94], [6.4, 1.3, 5.95], [3.2, 5.61, 3.02], [9.66, 2.2, 3.61], [3.35, 7.7, 5.62], [8.96, 0.1, 5.4], [6.28, 0.61, 0.47], [6.12, 5.65, 9.57], [8.87, 1.81, 10.74], [3.33, 2.86, 4.98], [4.36, 5.52, 7.19], [0.82, 7.13, 4.94], [6.56, 9.31, 9.98], [3.41, 7.05, 9.24], [0.6, 6.16, 10.67], [9.25, 7.53, 3.22], [4.26, 9.61, 7.54], [6.85, 10.06, 6.84], [4.23, 4.77, 0.27], [6.94, 9.73, 1.99], [2.09, 8.59, 3.09], [6.8, 1.55, 8.63], [9.13, 8.2, 7.12], [3.07, 10.73, 4.95], [8.25, 4.91, 0.02], [10.65, 3.3, 1.23], [1.46, 9.69, 7.07], [5.64, 10.3, 4.16], [8.16, 5.53, 5.2], [4.3, 3.14, 9.0], [9.28, 10.77, 2.5], [0.26, 5.77, 2.55], [0.71, 6.94, 7.83], [3.57, 0.83, 9.83], [8.83, 10.54, 8.55], [6.16, 7.51, 7.39], [8.94, 4.59, 3.02], [6.48, 7.27, 4.41], [10.95, 0.05, 10.91], [9.28, 2.27, 7.08], [3.92, 0.91, 7.12], [3.78, 1.16, 2.57], [5.58, 4.5, 4.89], [9.86, 5.2, 8.27]], "Sr": [[4.34, 7.79, 3.24], [4.62, 3.54, 2.9], [2.21, 0.0, 0.84]]}}, "density": {"method": "The volume that VASP's r²SCAN+rVV10 gave after the learned potential's quench.", "known_error": "It was 4% from the measured density (root mean square) in 45 oxide glasses and dense films.", "g_per_cm3": 7.96}, "thermal_conductivity": {"method": "Calculated by the harmonic theory of Allen and Feldman, in r²SCAN+rVV10 without spin, by our plane-wave PAW DFT code. That relaxed the cell's atoms again at its volume, to 0.003 eV/Å, and found its force constants by perturbation theory, at 500 eV and Γ. They were interpolated to 4×4×4 wavevectors, with the long-ranged forces of the Born charges. A mode's diffusivity sums its couplings to the others by the heat flux, and we gave that sum's delta function a Gaussian's standard deviation of 0.94 meV, which is four spacings of the lower half of the modes. The modes have Bose–Einstein statistics, and the structure is frozen at every temperature. Anharmonicity, the long free paths of sound waves, any electrons' heat and a film's interfaces are left out.", "known_error": "It usually reads low, and it failed its check on films. For about 55 bulk oxide glasses at room temperature, it gave a median 0.8 of the measured value, and 0.65 to 1.1 for eight in ten. About a quarter of those were measured as diffusivities, which we multiplied by our own heat capacities. For 19 oxide and nitride films the median was 0.8 too, but that range was 0.5 to 1.6, and it predicted the changes between one laboratory's films no better than assuming none. In–Zn and In–Ga–Zn oxides read 0.45 to 0.75, and no oxide of Hf or Zr could be checked. Other temperatures are nearly unchecked, and the cold values can be much lower still, as Si₃N₄'s was at 100 K.", "at_300_k_w_per_m_k": 0.776, "along_x_y_and_z_at_300_k_w_per_m_k": [0.781, 0.793, 0.753], "by_temperature_w_per_m_k": {"100 K": 0.426, "150 K": 0.565, "200 K": 0.663, "250 K": 0.73, "300 K": 0.776, "400 K": 0.832, "500 K": 0.862, "600 K": 0.88}}, "dielectric_response": {"method": "Perturbation theory in r²SCAN+rVV10 by our DFT code, on a shifted 2×2×2 mesh, with the ions' part from the harmonic modes at Γ. One soft mode can dominate that part in a cell.", "known_error": "These weren't themselves checked against measurements. In 356 oxide cells both constants were a median 2% above those of a method in VASP, whose static constant erred by about 25% against measured oxides. That one was 1.6 to 1.8 times too high for five of nine films with much La or Zr, and only 0.4 to 0.6 of the four highest measured constants, those of Nb₂O₅, SrTa₂O₆, LaLuO₃ and a bismuth borate.", "electronic_dielectric_constant": 4.25, "static_dielectric_constant": 23.8, "mean_born_charges_e": {"Hf": 4.86, "La": 4.18, "O": -2.54, "Sr": 2.61}}, "run_times": ["r²SCAN+rVV10 relaxation, perturbation theory with a field and Allen–Feldman sums in our DFT code (99 atoms): 908 s on 16 vCPUs (AMD EPYC)."]}